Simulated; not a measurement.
{"material": "Cu on c-BN(110)", "family": "contacts to nitride semiconductors", "design": {"semiconductor": "c-BN", "face": "(110)", "contact": "Cu"}, "name": "Cu on c-BN(110)", "semiconductor": "c-BN", "semiconductor_face": "(110)", "contact": "Cu", "contact_structure": "fcc", "contact_space_group": "Fm-3m", "spin": "none, so any magnetic order is left out", "terminating_element": null, "segregated_element": null, "method": "Periodic cells of alternating semiconductor and contact, each with two interfaces and its own orientation of the contact, which takes the strain. The learned potential PET-MAD chose each cell's endings and arrangement. Our DFT code then relaxed all but the semiconductor's middle in r²SCAN (PAW, 480 eV). A barrier joins r²SCAN's Fermi level to the bulk's HSE06 band edges through the electrostatic potential in that middle, with spin–orbit coupling in the valence edge. It and the interface energy are means of the cell's two interfaces. The interface energy is against the bulk semiconductor and the strained contact, whose strain energy is the learned potential's, at the chemical potentials given, which are in the middle of any range that is left free, and against the pure element for any added atoms. That with no reservoir has each cell at the potentials that favour it least, of those that the two crystals allow. A relaxation has settled once its forces are under 0.12 eV/Å and the next step promises under 0.03 eV, or once they are under 0.35 eV/Å and two steps have gained under 0.03 eV.", "check_against_measurements": {"summary": "This method failed its comparison with measurements on such contacts. Against published electron barriers of 13 contacts on GaN and AlN, it was 1.16 eV off (root mean square), though studies of n-type and p-type layers differ by more than that among themselves. Within one study, the difference between two contacts was 1.00 eV off, which is worse than the 0.42 eV of predicting none. AlGaN₂, BN, most compounds and interface energies are unchecked. That comparison came before the search was made to favour stoichiometric faces, and a rerun of most of its cases was still worse than predicting none. The calculated gaps of GaN and AlN are 3.15 and 5.61 eV, against a measured 3.43 (Liu et al., MRS Proceedings) and 6.02 (Physical Review B 82, 075208, 2010). So these values are this method's, and aren't known to be a real contact's.", "properties": {}}, "notes": ["every interface is clean and at 0 K; the search lets the outer 3 to 4 Å of each crystal mix, which for a reactive metal can take up most or all of the contact, as that may be only 11 Å thick", "the search is short and can miss the lowest arrangement, and the barriers have no image lowering or band bending", "the k-mesh is shifted to leave out the zone's centre, so states at a band's very edge aren't sampled; a negative barrier means that the Fermi level lies in the band, and its size is rough", "VASP supplied the band edges' small steps from the k-mesh to the true extrema, and the spin–orbit shift", "in choosing the cells, any more or less N than a stoichiometric face has was priced at whichever end of the semiconductor's range of chemical potentials favours it least"], "electron_barrier_eV": 2.67, "hole_barrier_eV": 3.11, "hse06_band_gap_eV": 5.78, "interface_energy_J_per_m2": 3.86, "interface_energy_with_no_reservoir_J_per_m2": 3.86, "values_are": "means over the cells", "cells_without_a_result": 0, "barrier_standard_error_eV": 0.19, "barrier_standard_error_is": "from the 0.27 eV by which such a contact's cells usually scatter", "chemical_potentials_against_the_elements_eV": {"B": -1.32, "N": -1.32, "Cu": 0.0}, "cells": [{"contact_face": "(110)", "contact_strains_percent": [1.0, 1.0], "area_angstrom2": 27.7, "formula": "B48Cu30N48", "electron_barrier_eV": 2.66, "hole_barrier_eV": 3.13, "interface_energy_J_per_m2": 3.73, "k_mesh": [6, 4, 1], "largest_force_eV_per_angstrom": 0.216, "relaxation_settled": true, "thickest_mixed_layer_angstrom": 0.0, "contact_atoms": 30, "contact_atoms_over_3.6_angstrom_from_the_semiconductors": 18, "structure_from_the_learned_potential": {"lattice_angstrom": [[2.555, 3.613, 0.0], [-5.11, 3.613, 0.0], [-2.57, 0.012, 34.121]], "species": ["Cu", "Cu", "Cu", "Cu", "Cu", "Cu", "Cu", "Cu", "Cu", "N", "N", "N", "B", "B", "B", "N", "N", "N", "B", "B", "B", "N", "N", "N", "B", "B", "B", "N", "N", "N", "B", "B", "B", "N", "N", "N", "B", "B", "B", "N", "N", "N", "B", "B", "B", "N", "N", "N", "B", "B", "B", "N", "N", "N", "B", "B", "B", "N", "N", "N", "B", "B", "B", "N", "N", "N", "B", "B", "B", "N", "N", "N", "B", "B", "B", "B", "B", "B", "N", "N", "N", "B", "B", "B", "N", "N", "N", "B", "B", "B", "N", "N", "N", "B", "B", "B", "N", "N", "N", "B", "B", "B", "N", "N", "N", "Cu", "Cu", "Cu", "Cu", "Cu", "Cu", "Cu", "Cu", "Cu", "Cu", "Cu", "Cu", "Cu", "Cu", "Cu", "Cu", "Cu", "Cu", "Cu", "Cu", "Cu"], "cartesian_positions_angstrom": [[-0.003, 3.396, -13.91], [-2.558, 3.396, -13.91], [-2.558, 7.009, -13.91], [-3.838, 5.196, -12.684], [-1.284, 5.196, -12.684], [-1.284, 1.582, -12.684], [-0.006, 3.436, -11.46], [-2.561, 3.436, -11.46], [-2.561, 7.05, -11.46], [-0.003, 2.619, -9.58], [-2.558, 2.614, -9.582], [-2.553, 6.236, -9.582], [1.278, 1.932, -9.362], [-1.28, 5.536, -9.371], [-1.279, 1.924, -9.364], [-1.274, 4.463, -8.337], [-3.83, 4.463, -8.336], [1.276, 4.46, -8.334], [0.002, 3.586, -8.292], [-2.553, 3.587, -8.3], [-5.109, 3.592, -8.298], [-0.0, 2.687, -7.019], [-2.554, 2.691, -7.023], [-2.551, 6.311, -7.022], [1.284, 1.798, -6.987], [-1.278, 1.79, -6.984], [-1.278, 5.407, -6.984], [-1.283, 0.888, -5.743], [-1.282, 4.499, -5.746], [-3.835, 4.505, -5.747], [-0.004, 3.604, -5.725], [-2.56, 3.604, -5.726], [-0.002, -0.003, -5.727], [-2.561, 2.705, -4.47], [-2.56, 6.322, -4.473], [-0.006, 2.705, -4.47], [-1.284, 5.417, -4.453], [-1.282, 1.804, -4.45], [1.274, 1.806, -4.451], [-1.278, 4.517, -3.194], [-3.832, 4.517, -3.194], [-1.278, 0.903, -3.194], [-2.555, 3.613, -3.194], [-5.11, 3.613, -3.194], [0.0, 3.613, -3.194], [-2.555, 2.71, -1.916], [-2.555, 6.323, -1.916], [0.0, 2.71, -1.916], [-1.278, 5.42, -1.916], [1.278, 1.807, -1.916], [-1.278, 1.807, -1.916], [-1.278, 4.517, -0.639], [-3.832, 4.517, -0.639], [-1.278, 0.903, -0.639], [-2.555, 3.613, -0.639], [0.0, 0.0, -0.639], [0.0, 3.613, -0.639], [-2.555, 2.71, 0.639], [-2.555, 6.323, 0.639], [0.0, 2.71, 0.639], [-1.278, 5.42, 0.639], [-3.832, 5.42, 0.639], [-1.278, 1.807, 0.639], [-1.278, 4.517, 1.916], [-3.832, 4.517, 1.916], [-1.278, 0.903, 1.916], [-2.555, 3.613, 1.916], [-5.11, 3.613, 1.916], [0.0, 3.613, 1.916], [-2.555, 2.71, 3.194], [-2.555, 6.323, 3.194], [0.0, 2.71, 3.194], [-1.278, 5.42, 3.194], [1.278, 1.807, 3.194], [-1.278, 1.807, 3.194], [0.002, 3.611, 4.452], [-2.552, 3.604, 4.457], [0.002, -0.003, 4.454], [-1.278, 4.51, 4.47], [-3.829, 4.509, 4.469], [-1.276, 0.899, 4.47], [-1.276, 5.41, 5.726], [1.277, 1.797, 5.725], [-1.275, 1.795, 5.728], [-0.0, 2.691, 5.74], [-2.555, 6.304, 5.744], [-2.552, 2.688, 5.749], [-0.005, 3.6, 6.978], [-0.002, -0.014, 6.981], [-2.557, 3.602, 6.981], [-1.282, 4.499, 7.022], [-3.836, 4.496, 7.017], [-1.282, 0.878, 7.016], [-1.279, 5.404, 8.293], [-1.281, 1.781, 8.288], [1.27, 1.786, 8.289], [-0.008, 2.656, 8.326], [-2.554, 2.66, 8.329], [-2.562, 6.268, 8.329], [0.0, 3.728, 9.36], [-2.555, 3.736, 9.359], [-0.0, 0.122, 9.356], [1.275, 4.426, 9.574], [-1.275, 4.427, 9.574], [-3.833, 4.43, 9.574], [-3.834, 5.252, 11.455], [-1.279, 5.252, 11.455], [-1.279, 1.639, 11.455], [-2.558, 3.4, 12.676], [-0.003, 3.4, 12.676], [-2.558, 7.014, 12.676], [-1.282, 5.213, 13.904], [-1.282, 1.6, 13.904], [-3.836, 5.213, 13.904], [-2.562, 7.029, 15.193], [-2.562, 3.415, 15.193], [-0.006, 3.415, 15.193], [-3.842, 5.222, 16.416], [-1.287, 5.222, 16.416], [-1.287, 1.609, 16.416], [-2.568, 7.029, 17.699], [-2.568, 3.416, 17.699], [-0.013, 3.416, 17.699], [-3.847, 5.223, 18.92], [-1.292, 5.223, 18.92], [-1.292, 1.61, 18.92]]}, "structure_relaxed_in_r2scan": {"lattice_angstrom": [[2.555, 3.613, 0.0], [-5.11, 3.613, 0.0], [-2.549, -0.025, 33.613]], "species": ["Cu", "Cu", "Cu", "Cu", "Cu", "Cu", "Cu", "Cu", "Cu", "N", "N", "N", "B", "B", "B", "N", "N", "N", "B", "B", "B", "N", "N", "N", "B", "B", "B", "N", "N", "N", "B", "B", "B", "N", "N", "N", "B", "B", "B", "N", "N", "N", "B", "B", "B", "N", "N", "N", "B", "B", "B", "N", "N", "N", "B", "B", "B", "N", "N", "N", "B", "B", "B", "N", "N", "N", "B", "B", "B", "N", "N", "N", "B", "B", "B", "B", "B", "B", "N", "N", "N", "B", "B", "B", "N", "N", "N", "B", "B", "B", "N", "N", "N", "B", "B", "B", "N", "N", "N", "B", "B", "B", "N", "N", "N", "Cu", "Cu", "Cu", "Cu", "Cu", "Cu", "Cu", "Cu", "Cu", "Cu", "Cu", "Cu", "Cu", "Cu", "Cu", "Cu", "Cu", "Cu", "Cu", "Cu", "Cu"], "cartesian_positions_angstrom": [[-0.02, 3.856, -13.646], [-2.575, 3.856, -13.646], [-2.575, 7.469, -13.647], [-3.848, 5.643, -12.427], [-1.292, 5.644, -12.427], [-1.292, 2.03, -12.427], [-0.012, 3.912, -11.167], [-2.566, 3.912, -11.167], [-2.566, 7.524, -11.168], [-0.01, 2.678, -9.558], [-2.566, 2.678, -9.559], [-2.566, 6.293, -9.559], [1.268, 1.903, -9.48], [-1.288, 5.516, -9.482], [-1.287, 1.903, -9.48], [-1.287, 4.502, -8.314], [-3.842, 4.501, -8.313], [1.27, 4.503, -8.312], [-0.009, 3.612, -8.313], [-2.564, 3.611, -8.313], [-5.119, 3.61, -8.311], [-0.007, 2.712, -7.017], [-2.564, 2.71, -7.018], [-2.561, 6.32, -7.016], [1.269, 1.809, -7.017], [-1.285, 1.812, -7.016], [-1.283, 5.42, -7.016], [-1.282, 0.9, -5.747], [-1.284, 4.515, -5.744], [-3.841, 4.512, -5.747], [-0.006, 3.614, -5.746], [-2.562, 3.612, -5.746], [-0.008, -0.005, -5.744], [-2.558, 2.712, -4.468], [-2.562, 6.321, -4.466], [-0.008, 2.713, -4.468], [-1.281, 5.423, -4.468], [-1.282, 1.807, -4.47], [1.268, 1.807, -4.47], [-1.278, 4.517, -3.194], [-3.832, 4.517, -3.194], [-1.278, 0.903, -3.194], [-2.555, 3.613, -3.194], [-5.11, 3.613, -3.194], [0.0, 3.613, -3.194], [-2.555, 2.71, -1.916], [-2.555, 6.323, -1.916], [0.0, 2.71, -1.916], [-1.278, 5.42, -1.916], [1.278, 1.807, -1.916], [-1.278, 1.807, -1.916], [-1.278, 4.517, -0.639], [-3.832, 4.517, -0.639], [-1.278, 0.903, -0.639], [-2.555, 3.613, -0.639], [0.0, 0.0, -0.639], [0.0, 3.613, -0.639], [-2.555, 2.71, 0.639], [-2.555, 6.323, 0.639], [0.0, 2.71, 0.639], [-1.278, 5.42, 0.639], [-3.832, 5.42, 0.639], [-1.278, 1.807, 0.639], [-1.278, 4.517, 1.916], [-3.832, 4.517, 1.916], [-1.278, 0.903, 1.916], [-2.555, 3.613, 1.916], [-5.11, 3.613, 1.916], [0.0, 3.613, 1.916], [-2.555, 2.71, 3.194], [-2.555, 6.323, 3.194], [0.0, 2.71, 3.194], [-1.278, 5.42, 3.194], [1.278, 1.807, 3.194], [-1.278, 1.807, 3.194], [0.006, 3.612, 4.47], [-2.552, 3.62, 4.465], [-0.001, 0.003, 4.468], [-1.269, 4.517, 4.469], [-3.833, 4.519, 4.469], [-1.276, 0.909, 4.471], [-1.272, 5.42, 5.744], [1.283, 1.806, 5.745], [-1.274, 1.81, 5.747], [0.006, 2.707, 5.75], [-2.55, 6.322, 5.745], [-2.551, 2.711, 5.742], [0.004, 3.619, 7.016], [0.002, 0.005, 7.014], [-2.551, 3.618, 7.013], [-1.273, 4.519, 7.016], [-3.83, 4.517, 7.017], [-1.274, 0.908, 7.018], [-1.275, 5.422, 8.311], [-1.272, 1.812, 8.312], [1.284, 1.808, 8.31], [0.007, 2.699, 8.316], [-2.552, 2.698, 8.313], [-2.55, 6.314, 8.316], [0.006, 3.716, 9.478], [-2.549, 3.714, 9.477], [0.006, 0.103, 9.479], [1.282, 4.492, 9.558], [-1.272, 4.492, 9.558], [-3.826, 4.492, 9.558], [-3.832, 5.718, 11.18], [-1.278, 5.718, 11.181], [-1.277, 2.105, 11.181], [-2.56, 3.836, 12.432], [-0.005, 3.837, 12.432], [-2.56, 7.45, 12.432], [-1.289, 5.656, 13.655], [-1.289, 2.043, 13.655], [-3.844, 5.656, 13.654], [-2.565, 7.486, 14.942], [-2.565, 3.872, 14.942], [-0.01, 3.872, 14.942], [-3.849, 5.68, 16.164], [-1.294, 5.68, 16.164], [-1.294, 2.067, 16.164], [-2.572, 7.483, 17.456], [-2.572, 3.87, 17.456], [-0.017, 3.87, 17.456], [-3.844, 5.669, 18.679], [-1.289, 5.669, 18.678], [-1.289, 2.056, 18.678]]}}, {"contact_face": "(111)", "contact_strains_percent": [1.0, -1.0], "area_angstrom2": 55.4, "formula": "B96Cu70N96", "electron_barrier_eV": 2.68, "hole_barrier_eV": 3.1, "interface_energy_J_per_m2": 3.99, "k_mesh": [6, 2, 1], "largest_force_eV_per_angstrom": 0.171, "relaxation_settled": true, "thickest_mixed_layer_angstrom": 0.0, "contact_atoms": 70, "contact_atoms_over_3.6_angstrom_from_the_semiconductors": 50, "structure_from_the_learned_potential": {"lattice_angstrom": [[2.555, 3.613, 0.0], [-10.22, 7.227, 0.0], [1.919, -1.489, 35.513]], "species": ["Cu", "Cu", "Cu", "Cu", "Cu", "Cu", "Cu", "Cu", "Cu", "Cu", "Cu", "Cu", "Cu", "Cu", "Cu", "Cu", "Cu", "Cu", "Cu", "Cu", "N", "N", "N", "N", "N", "N", "B", "B", "B", "B", "B", "B", "N", "N", "N", "N", "N", "N", "B", "B", "B", "B", "B", "B", "N", "N", "N", "N", "N", "N", "B", "B", "B", "B", "B", "B", "B", "B", "N", "N", "N", "B", "N", "N", "B", "B", "B", "N", "N", "N", "N", "B", "N", "B", "B", "B", "N", "B", "N", "B", "N", "N", "N", "N", "N", "N", "B", "B", "B", "B", "B", "B", "N", "N", "N", "N", "N", "N", "B", "B", "B", "B", "B", "B", "N", "N", "N", "N", "N", "N", "B", "B", "B", "B", "B", "B", "N", "N", "N", "N", "N", "N", "B", "B", "B", "B", "B", "B", "N", "N", "N", "N", "N", "N", "B", "B", "B", "B", "B", "B", "N", "N", "N", "N", "N", "N", "B", "B", "B", "B", "B", "B", "N", "B", "N", "N", "N", "B", "B", "B", "B", "B", "N", "N", "B", "B", "N", "B", "N", "N", "N", "B", "N", "B", "B", "N", "B", "B", "B", "B", "B", "B", "N", "N", "N", "N", "N", "N", "B", "B", "B", "B", "B", "B", "N", "N", "N", "N", "N", "N", "B", "B", "B", "B", "B", "B", "N", "N", "N", "N", "N", "N", "Cu", "Cu", "Cu", "Cu", "Cu", "Cu", "Cu", "Cu", "Cu", "Cu", "Cu", "Cu", "Cu", "Cu", "Cu", "Cu", "Cu", "Cu", "Cu", "Cu", "Cu", "Cu", "Cu", "Cu", "Cu", "Cu", "Cu", "Cu", "Cu", "Cu", "Cu", "Cu", "Cu", "Cu", "Cu", "Cu", "Cu", "Cu", "Cu", "Cu", "Cu", "Cu", "Cu", "Cu", "Cu", "Cu", "Cu", "Cu", "Cu", "Cu"], "cartesian_positions_angstrom": [[0.466, 3.475, -13.724], [0.225, 0.931, -13.703], [-1.809, 2.447, -13.697], [-7.702, 9.261, -13.641], [-3.602, 6.413, -13.589], [-7.98, 6.729, -13.598], [-5.654, 7.829, -13.56], [-1.526, 4.974, -13.594], [-3.853, 3.885, -13.573], [-5.907, 5.303, -13.528], [-1.251, 1.074, -11.745], [0.989, 2.087, -11.68], [-2.97, 5.083, -11.571], [-7.178, 7.912, -11.575], [-3.15, 2.582, -11.565], [-5.069, 6.527, -11.533], [-0.891, 3.675, -11.562], [-9.556, 6.842, -11.532], [-7.424, 5.4, -11.511], [-5.274, 3.983, -11.448], [-2.56, 6.263, -9.566], [-0.006, 2.64, -9.572], [-7.642, 9.869, -9.56], [-7.647, 6.238, -9.554], [-2.564, 2.625, -9.545], [-5.104, 6.25, -9.524], [-1.281, 1.91, -9.406], [1.284, 1.928, -9.417], [-6.372, 9.14, -9.398], [-1.284, 5.528, -9.402], [-3.832, 5.527, -9.395], [-6.374, 5.52, -9.39], [-8.933, 8.098, -8.338], [1.28, 4.472, -8.328], [-1.278, 4.472, -8.335], [-6.383, 8.084, -8.325], [-3.834, 4.472, -8.321], [-3.831, 8.082, -8.317], [-2.556, 3.6, -8.306], [0.01, -0.008, -8.309], [0.002, 3.596, -8.307], [-7.659, 7.214, -8.309], [-5.104, 7.21, -8.29], [-5.113, 3.603, -8.288], [-2.557, 2.694, -7.03], [0.003, 2.699, -7.029], [-7.657, 9.934, -7.026], [-7.665, 6.31, -7.03], [-2.548, 6.312, -7.024], [-5.11, 6.307, -7.018], [-1.274, 1.804, -6.994], [-1.277, 5.408, -6.997], [1.284, 1.807, -7.004], [-3.827, 5.413, -6.988], [-6.386, 9.027, -6.993], [-6.386, 5.409, -6.992], [0.002, 3.612, -5.74], [-2.559, 3.605, -5.736], [-1.275, 0.897, -5.75], [-1.282, 4.506, -5.751], [-3.84, 4.502, -5.746], [0.003, -0.002, -5.734], [-6.39, 8.127, -5.744], [-8.941, 8.128, -5.753], [-7.665, 7.225, -5.743], [-5.116, 7.218, -5.732], [-5.117, 3.604, -5.729], [-6.395, 4.507, -5.745], [-0.006, 2.71, -4.475], [-7.666, 9.933, -4.472], [-2.558, 2.703, -4.472], [-1.277, 1.805, -4.462], [-7.668, 6.326, -4.477], [-3.836, 5.414, -4.462], [-1.281, 5.417, -4.462], [-6.387, 9.037, -4.458], [-2.562, 6.315, -4.468], [1.273, 1.811, -4.463], [-5.112, 6.317, -4.469], [-6.392, 5.42, -4.461], [-6.387, 8.13, -3.194], [-3.832, 4.517, -3.194], [-6.387, 4.517, -3.194], [-1.278, 4.517, -3.194], [-8.942, 8.13, -3.194], [-1.278, 0.903, -3.194], [-7.665, 7.227, -3.194], [-5.11, 3.613, -3.194], [-5.11, 7.227, -3.194], [-2.555, 3.613, -3.194], [-10.22, 7.227, -3.194], [0.0, 3.613, -3.194], [-7.665, 6.323, -1.916], [-2.555, 6.323, -1.916], [-5.11, 6.323, -1.916], [-2.555, 2.71, -1.916], [-7.665, 9.936, -1.916], [0.0, 2.71, -1.916], [-6.387, 9.033, -1.916], [-3.832, 5.42, -1.916], [-6.387, 5.42, -1.916], [-1.278, 5.42, -1.916], [1.278, 1.807, -1.916], [-1.278, 1.807, -1.916], [-6.387, 8.13, -0.639], [-3.832, 4.517, -0.639], [-6.387, 4.517, -0.639], [-1.278, 4.517, -0.639], [-8.942, 8.13, -0.639], [-1.278, 0.903, -0.639], [-7.665, 7.227, -0.639], [-5.11, 3.613, -0.639], [-5.11, 7.227, -0.639], [-2.555, 3.613, -0.639], [0.0, 0.0, -0.639], [0.0, 3.613, -0.639], [-7.665, 6.323, 0.639], [-2.555, 6.323, 0.639], [-5.11, 6.323, 0.639], [-2.555, 2.71, 0.639], [-7.665, 9.936, 0.639], [0.0, 2.71, 0.639], [-6.387, 9.033, 0.639], [-3.832, 5.42, 0.639], [-6.387, 5.42, 0.639], [-1.278, 5.42, 0.639], [-8.942, 9.033, 0.639], [-1.278, 1.807, 0.639], [-6.387, 8.13, 1.916], [-3.832, 4.517, 1.916], [-6.387, 4.517, 1.916], [-1.278, 4.517, 1.916], [-8.942, 8.13, 1.916], [-1.278, 0.903, 1.916], [-7.665, 7.227, 1.916], [-5.11, 3.613, 1.916], [-5.11, 7.227, 1.916], [-2.555, 3.613, 1.916], [-10.22, 7.227, 1.916], [0.0, 3.613, 1.916], [-7.665, 6.323, 3.194], [-2.555, 6.323, 3.194], [-5.11, 6.323, 3.194], [-2.555, 2.71, 3.194], [-7.665, 9.936, 3.194], [0.0, 2.71, 3.194], [-6.387, 9.033, 3.194], [-3.832, 5.42, 3.194], [-6.387, 5.42, 3.194], [-1.278, 5.42, 3.194], [1.278, 1.807, 3.194], [-1.278, 1.807, 3.194], [-6.397, 8.128, 4.47], [-2.556, 3.615, 4.462], [-1.282, 4.516, 4.472], [-1.283, 0.895, 4.467], [-3.837, 4.51, 4.467], [-5.119, 3.617, 4.46], [-0.002, -0.002, 4.463], [-0.007, 3.614, 4.46], [-5.12, 7.226, 4.465], [-7.672, 7.228, 4.46], [-6.4, 4.512, 4.468], [-8.949, 8.127, 4.468], [-1.284, 1.796, 5.729], [-6.397, 9.021, 5.74], [-0.01, 2.701, 5.741], [-1.28, 5.421, 5.737], [-2.563, 6.319, 5.744], [-7.67, 9.929, 5.749], [-2.554, 2.707, 5.746], [-3.837, 5.412, 5.732], [-5.114, 6.308, 5.743], [-6.398, 5.417, 5.732], [1.272, 1.803, 5.729], [-7.68, 6.316, 5.748], [-0.004, 3.605, 6.988], [-5.12, 3.609, 6.998], [-0.011, -0.002, 6.989], [-2.561, 3.612, 6.994], [-5.12, 7.209, 6.991], [-7.678, 7.212, 7.002], [-1.288, 0.895, 7.018], [-3.84, 4.507, 7.021], [-8.951, 8.12, 7.021], [-1.281, 4.51, 7.03], [-6.398, 8.105, 7.025], [-6.404, 4.506, 7.024], [-1.288, 1.8, 8.291], [1.268, 1.8, 8.29], [-3.842, 5.414, 8.299], [-1.287, 5.42, 8.31], [-6.406, 9.011, 8.3], [-6.402, 5.4, 8.312], [-0.007, 2.667, 8.316], [-2.568, 6.292, 8.333], [-2.565, 2.674, 8.326], [-7.671, 9.896, 8.316], [-5.128, 6.277, 8.331], [-7.686, 6.269, 8.336], [-0.008, 3.72, 9.394], [-2.56, 3.729, 9.399], [-5.118, 3.735, 9.415], [-0.014, 0.107, 9.4], [-7.691, 7.332, 9.402], [-5.126, 7.326, 9.414], [1.267, 4.45, 9.525], [-6.413, 8.046, 9.544], [-3.83, 4.466, 9.561], [-1.281, 4.444, 9.553], [-3.854, 8.064, 9.576], [-8.964, 8.076, 9.569], [1.08, 2.209, 11.445], [-3.185, 5.083, 11.534], [-1.063, 3.629, 11.517], [-1.282, 1.14, 11.535], [-7.018, 8.037, 11.565], [-7.307, 5.529, 11.586], [-9.393, 6.92, 11.564], [-3.371, 2.536, 11.592], [-5.411, 3.954, 11.662], [-5.086, 6.551, 11.735], [-0.427, 2.317, 13.532], [1.867, 3.4, 13.547], [-2.485, 3.745, 13.597], [-2.25, 6.248, 13.628], [-8.584, 8.12, 13.585], [-6.29, 9.207, 13.618], [-0.176, 4.826, 13.61], [-6.571, 6.681, 13.676], [-4.524, 5.18, 13.706], [-4.26, 7.761, 13.721], [0.4, 3.49, 15.653], [0.136, 0.972, 15.622], [-1.639, 4.941, 15.688], [-1.892, 2.415, 15.668], [-3.67, 6.396, 15.74], [-3.931, 3.848, 15.716], [-5.73, 7.854, 15.72], [-5.973, 5.331, 15.744], [-7.782, 9.288, 15.652], [-8.04, 6.761, 15.693], [-1.061, 3.614, 17.755], [-1.323, 1.079, 17.73], [-3.093, 5.057, 17.794], [-3.352, 2.525, 17.778], [-5.132, 6.507, 17.789], [-5.386, 3.981, 17.797], [-7.202, 7.939, 17.735], [-7.444, 5.416, 17.766], [0.967, 2.153, 17.715], [-9.512, 6.852, 17.714], [-2.523, 3.721, 19.865], [-0.219, 4.809, 19.851], [-4.555, 5.161, 19.882], [-2.259, 6.256, 19.868], [-6.604, 6.593, 19.807], [-4.304, 7.682, 19.847], [-8.673, 8.028, 19.762], [-6.363, 9.115, 19.777], [-0.485, 2.289, 19.811], [1.805, 3.351, 19.779]]}, "structure_relaxed_in_r2scan": {"lattice_angstrom": [[2.555, 3.613, 0.0], [-10.22, 7.227, 0.0], [1.926, -1.635, 35.367]], "species": ["Cu", "Cu", "Cu", "Cu", "Cu", "Cu", "Cu", "Cu", "Cu", "Cu", "Cu", "Cu", "Cu", "Cu", "Cu", "Cu", "Cu", "Cu", "Cu", "Cu", "N", "N", "N", "N", "N", "N", "B", "B", "B", "B", "B", "B", "N", "N", "N", "N", "N", "N", "B", "B", "B", "B", "B", "B", "N", "N", "N", "N", "N", "N", "B", "B", "B", "B", "B", "B", "B", "B", "N", "N", "N", "B", "N", "N", "B", "B", "B", "N", "N", "N", "N", "B", "N", "B", "B", "B", "N", "B", "N", "B", "N", "N", "N", "N", "N", "N", "B", "B", "B", "B", "B", "B", "N", "N", "N", "N", "N", "N", "B", "B", "B", "B", "B", "B", "N", "N", "N", "N", "N", "N", "B", "B", "B", "B", "B", "B", "N", "N", "N", "N", "N", "N", "B", "B", "B", "B", "B", "B", "N", "N", "N", "N", "N", "N", "B", "B", "B", "B", "B", "B", "N", "N", "N", "N", "N", "N", "B", "B", "B", "B", "B", "B", "N", "B", "N", "N", "N", "B", "B", "B", "B", "B", "N", "N", "B", "B", "N", "B", "N", "N", "N", "B", "N", "B", "B", "N", "B", "B", "B", "B", "B", "B", "N", "N", "N", "N", "N", "N", "B", "B", "B", "B", "B", "B", "N", "N", "N", "N", "N", "N", "B", "B", "B", "B", "B", "B", "N", "N", "N", "N", "N", "N", "Cu", "Cu", "Cu", "Cu", "Cu", "Cu", "Cu", "Cu", "Cu", "Cu", "Cu", "Cu", "Cu", "Cu", "Cu", "Cu", "Cu", "Cu", "Cu", "Cu", "Cu", "Cu", "Cu", "Cu", "Cu", "Cu", "Cu", "Cu", "Cu", "Cu", "Cu", "Cu", "Cu", "Cu", "Cu", "Cu", "Cu", "Cu", "Cu", "Cu", "Cu", "Cu", "Cu", "Cu", "Cu", "Cu", "Cu", "Cu", "Cu", "Cu"], "cartesian_positions_angstrom": [[0.502, 3.512, -13.65], [0.241, 0.958, -13.655], [-1.769, 2.485, -13.618], [-7.671, 9.287, -13.597], [-3.577, 6.442, -13.512], [-7.96, 6.769, -13.53], [-5.644, 7.853, -13.5], [-1.5, 5.001, -13.516], [-3.837, 3.914, -13.506], [-5.895, 5.329, -13.458], [-1.206, 1.1, -11.676], [1.026, 2.093, -11.666], [-2.922, 5.082, -11.5], [-7.152, 7.928, -11.468], [-3.109, 2.606, -11.513], [-5.039, 6.539, -11.472], [-0.834, 3.697, -11.45], [-9.531, 6.864, -11.472], [-7.419, 5.391, -11.452], [-5.238, 4.013, -11.332], [-2.571, 6.299, -9.539], [-0.013, 2.682, -9.557], [-7.642, 9.916, -9.537], [-7.646, 6.275, -9.529], [-2.573, 2.655, -9.515], [-5.108, 6.285, -9.489], [-1.285, 1.911, -9.467], [1.288, 1.928, -9.477], [-6.377, 9.128, -9.475], [-1.292, 5.521, -9.454], [-3.847, 5.523, -9.447], [-6.372, 5.517, -9.435], [-8.937, 8.13, -8.33], [1.279, 4.502, -8.325], [-1.29, 4.496, -8.317], [-6.382, 8.117, -8.313], [-3.836, 4.501, -8.305], [-3.828, 8.114, -8.296], [-2.567, 3.62, -8.32], [0.01, 0.019, -8.326], [-0.003, 3.626, -8.333], [-7.658, 7.245, -8.329], [-5.106, 7.242, -8.302], [-5.114, 3.621, -8.303], [-2.562, 2.707, -7.02], [0.002, 2.718, -7.027], [-7.663, 9.946, -7.02], [-7.665, 6.331, -7.022], [-2.554, 6.323, -7.012], [-5.109, 6.328, -7.004], [-1.277, 1.819, -7.022], [-1.282, 5.419, -7.012], [1.281, 1.82, -7.025], [-3.834, 5.426, -7.008], [-6.387, 9.046, -7.02], [-6.387, 5.431, -7.008], [0.005, 3.616, -5.748], [-2.558, 3.608, -5.746], [-1.274, 0.909, -5.752], [-1.279, 4.508, -5.746], [-3.835, 4.512, -5.746], [0.004, 0.008, -5.75], [-6.385, 8.135, -5.748], [-8.937, 8.137, -5.751], [-7.663, 7.233, -5.751], [-5.109, 7.23, -5.739], [-5.115, 3.613, -5.74], [-6.389, 4.523, -5.741], [0.003, 2.711, -4.472], [-7.661, 9.941, -4.473], [-2.556, 2.71, -4.468], [-1.276, 1.811, -4.468], [-7.663, 6.33, -4.472], [-3.833, 5.419, -4.468], [-1.276, 5.418, -4.47], [-6.384, 9.038, -4.469], [-2.555, 6.321, -4.467], [1.282, 1.81, -4.47], [-5.11, 6.324, -4.465], [-6.389, 5.424, -4.464], [-6.387, 8.13, -3.194], [-3.832, 4.517, -3.194], [-6.387, 4.517, -3.194], [-1.278, 4.517, -3.194], [-8.942, 8.13, -3.194], [-1.278, 0.903, -3.194], [-7.665, 7.227, -3.194], [-5.11, 3.613, -3.194], [-5.11, 7.227, -3.194], [-2.555, 3.613, -3.194], [-10.22, 7.227, -3.194], [0.0, 3.613, -3.194], [-7.665, 6.323, -1.916], [-2.555, 6.323, -1.916], [-5.11, 6.323, -1.916], [-2.555, 2.71, -1.916], [-7.665, 9.936, -1.916], [0.0, 2.71, -1.916], [-6.387, 9.033, -1.916], [-3.832, 5.42, -1.916], [-6.387, 5.42, -1.916], [-1.278, 5.42, -1.916], [1.278, 1.807, -1.916], [-1.278, 1.807, -1.916], [-6.387, 8.13, -0.639], [-3.832, 4.517, -0.639], [-6.387, 4.517, -0.639], [-1.278, 4.517, -0.639], [-8.942, 8.13, -0.639], [-1.278, 0.903, -0.639], [-7.665, 7.227, -0.639], [-5.11, 3.613, -0.639], [-5.11, 7.227, -0.639], [-2.555, 3.613, -0.639], [0.0, 0.0, -0.639], [0.0, 3.613, -0.639], [-7.665, 6.323, 0.639], [-2.555, 6.323, 0.639], [-5.11, 6.323, 0.639], [-2.555, 2.71, 0.639], [-7.665, 9.936, 0.639], [0.0, 2.71, 0.639], [-6.387, 9.033, 0.639], [-3.832, 5.42, 0.639], [-6.387, 5.42, 0.639], [-1.278, 5.42, 0.639], [-8.942, 9.033, 0.639], [-1.278, 1.807, 0.639], [-6.387, 8.13, 1.916], [-3.832, 4.517, 1.916], [-6.387, 4.517, 1.916], [-1.278, 4.517, 1.916], [-8.942, 8.13, 1.916], [-1.278, 0.903, 1.916], [-7.665, 7.227, 1.916], [-5.11, 3.613, 1.916], [-5.11, 7.227, 1.916], [-2.555, 3.613, 1.916], [-10.22, 7.227, 1.916], [0.0, 3.613, 1.916], [-7.665, 6.323, 3.194], [-2.555, 6.323, 3.194], [-5.11, 6.323, 3.194], [-2.555, 2.71, 3.194], [-7.665, 9.936, 3.194], [0.0, 2.71, 3.194], [-6.387, 9.033, 3.194], [-3.832, 5.42, 3.194], [-6.387, 5.42, 3.194], [-1.278, 5.42, 3.194], [1.278, 1.807, 3.194], [-1.278, 1.807, 3.194], [-6.386, 8.129, 4.468], [-2.557, 3.615, 4.47], [-1.28, 4.52, 4.469], [-1.279, 0.904, 4.465], [-3.833, 4.52, 4.469], [-5.111, 3.618, 4.47], [-0.002, 0.001, 4.467], [-0.003, 3.615, 4.467], [-5.108, 7.23, 4.469], [-7.665, 7.229, 4.467], [-6.387, 4.521, 4.473], [-8.944, 8.13, 4.469], [-1.282, 1.805, 5.742], [-6.386, 9.028, 5.746], [-0.004, 2.708, 5.742], [-1.28, 5.422, 5.75], [-2.554, 6.329, 5.75], [-7.661, 9.934, 5.745], [-2.558, 2.711, 5.748], [-3.831, 5.424, 5.749], [-5.108, 6.327, 5.751], [-6.385, 5.422, 5.752], [1.278, 1.809, 5.741], [-7.666, 6.32, 5.744], [-0.001, 3.619, 7.008], [-5.104, 3.628, 7.023], [-0.002, 0.007, 7.009], [-2.555, 3.625, 7.018], [-5.11, 7.236, 7.024], [-7.668, 7.226, 7.013], [-1.279, 0.905, 7.009], [-3.828, 4.53, 7.023], [-8.942, 8.13, 7.013], [-1.276, 4.522, 7.022], [-6.393, 8.128, 7.021], [-6.386, 4.522, 7.028], [-1.28, 1.824, 8.303], [1.271, 1.817, 8.303], [-3.823, 5.446, 8.328], [-1.271, 5.437, 8.327], [-6.402, 9.041, 8.323], [-6.393, 5.434, 8.333], [-0.0, 2.693, 8.3], [-2.547, 6.326, 8.33], [-2.553, 2.702, 8.316], [-7.67, 9.924, 8.309], [-5.112, 6.312, 8.33], [-7.68, 6.306, 8.323], [0.014, 3.712, 9.437], [-2.548, 3.716, 9.471], [-5.102, 3.739, 9.478], [-0.019, 0.105, 9.454], [-7.683, 7.334, 9.455], [-5.119, 7.332, 9.477], [1.274, 4.484, 9.489], [-6.408, 8.082, 9.524], [-3.812, 4.501, 9.532], [-1.26, 4.469, 9.534], [-3.847, 8.108, 9.559], [-8.962, 8.108, 9.542], [1.121, 2.176, 11.329], [-3.168, 5.044, 11.465], [-1.061, 3.561, 11.46], [-1.258, 1.089, 11.476], [-6.978, 7.997, 11.528], [-7.257, 5.482, 11.478], [-9.347, 6.862, 11.512], [-3.357, 2.485, 11.472], [-5.382, 3.899, 11.654], [-5.06, 6.504, 11.673], [-0.383, 2.25, 13.47], [1.9, 3.333, 13.476], [-2.467, 3.678, 13.519], [-2.212, 6.172, 13.568], [-8.55, 8.06, 13.528], [-6.252, 9.145, 13.569], [-0.145, 4.765, 13.538], [-6.545, 6.609, 13.608], [-4.502, 5.125, 13.65], [-4.244, 7.699, 13.66], [0.427, 3.415, 15.588], [0.158, 0.897, 15.556], [-1.599, 4.871, 15.612], [-1.861, 2.352, 15.595], [-3.636, 6.335, 15.67], [-3.893, 3.778, 15.645], [-5.715, 7.775, 15.655], [-5.952, 5.263, 15.668], [-7.762, 9.223, 15.586], [-8.021, 6.688, 15.635], [-1.034, 3.531, 17.686], [-1.304, 0.994, 17.662], [-3.058, 4.974, 17.72], [-3.323, 2.436, 17.71], [-5.099, 6.42, 17.707], [-5.351, 3.907, 17.717], [-7.181, 7.86, 17.665], [-7.414, 5.323, 17.691], [0.989, 2.057, 17.654], [-9.491, 6.767, 17.652], [-2.499, 3.613, 19.793], [-0.2, 4.699, 19.79], [-4.523, 5.059, 19.81], [-2.229, 6.156, 19.791], [-6.566, 6.494, 19.717], [-4.265, 7.576, 19.765], [-8.643, 7.927, 19.698], [-6.328, 9.016, 19.695], [-0.465, 2.187, 19.745], [1.828, 3.244, 19.713]]}}], "run_times": ["structure search with the learned potential PET-MAD, 4 runs (126 to 262 atoms): 710 to 1,453 s each on 16 vCPUs (AMD EPYC).", "r²SCAN relaxation in our DFT code, 2 runs (126 to 262 atoms): 387 to 1,440 s each on 16 vCPUs (AMD EPYC, Intel Xeon).", "r²SCAN single point in our DFT code (126 atoms): 511 s on 16 vCPUs (Intel Xeon).", "r²SCAN single point in our DFT code (262 atoms): 205 s on 16 vCPUs (AMD EPYC)."]}